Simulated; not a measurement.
{"formula": "La2Ni3ZnGa4", "space_group": "P-4m2", "property": "relaxed structure and formation energy", "method": {"name": "r²SCAN", "program": "dft", "known_error": "On alloys and other crystals with few anions or none in our tests, it missed measured formation enthalpies by 0.05 eV per atom and volumes by 1.5% on average. Its competing phases and elements may have used any of our builds. Put on one zero, their energies agreed within 0.13 meV per atom in nine of ten, but about one magnetic run in fifty ended in another state."}, "notes": ["A learned potential took the relaxation's first steps, and DFT finished it. No distortion of lower symmetry was looked for, except any that an order of spins or orbitals brings, so the crystal may be unstable against one.", "The hull is built from a list of measured and predicted phases of these elements, in the same method. Most of those were relaxed by a learned potential and then loosely by DFT, which in a few left the potential's cell as it was.", "In our tests the cohesive energies of 22 transition metals missed by 0.4 eV per atom on average, and a compound carries its elements' errors in proportion.", "The states at the Fermi level are averaged over about 0.1 eV.", "A label such as Ni1 counts that element's sites, in the structure's order.", "Our list of phases has no other structure of this formula, so none was compared."], "values": {"formation_energy_eV_per_atom": -0.554, "energy_above_hull_meV_per_atom": 35, "cohesive_energy_eV_per_atom": 4.02, "band_gap_eV": 0.0, "states_at_fermi_level_per_eV_per_atom": 0.77, "unenhanced_sommerfeld_coefficient_mJ_per_K2_per_mol_of_atoms": 1.82, "density_g_per_cm3": 7.41, "volume_Å3_per_atom": 17.88, "magnetic_order": "none", "dimensions_of_bonding": 3, "is_polar": false, "nearest_neighbours_Å": {"Ni–Ga": 2.42, "Zn–Ga": 2.5, "La–Ga": 3.22}, "neighbours": {"La": "8 Ga (4 at 3.22 and 4 at 3.25 Å), 6 Ni (4 at 3.23 and 2 at 3.30 Å) and 2 Zn at 3.30 Å", "Ni1": "4 Ga at 2.50 Å, 4 Zn at 2.99 Å and 4 La at 3.30 Å [distorted cuboctahedron]", "Ni2": "5 Ga (1 at 2.42 and 4 at 2.45 Å) and 4 La at 3.23 Å", "Zn": "4 Ga at 2.50 Å, 4 Ni at 2.99 Å and 4 La at 3.30 Å [distorted cuboctahedron]", "Ga1 and Ga2": "4 Ni at 2.45 Å, 4 Ga at 2.99 Å and 4 La at 3.25 Å", "Ga3": "3 Ni (1 at 2.42 and 2 at 2.50 Å), 2 Zn at 2.50 Å and 4 La at 3.22 Å"}, "shortest_distances_of_other_pairs_Å": {"Ni–Ni": 3.88}, "lowest_mixture_of_other_formulas": [{"formula": "LaNi2Ga3", "space_group": "Cmcm", "share_of_atoms": 0.48, "formation_energy_eV_per_atom": -0.612, "structure_is_by_analogy": true}, {"formula": "LaGa2", "space_group": "P6/mmm", "share_of_atoms": 0.24, "formation_energy_eV_per_atom": -0.819, "structure_is_from": "the Materials Project"}, {"formula": "LaNi3Zn2", "space_group": "P6/mmm", "share_of_atoms": 0.24, "formation_energy_eV_per_atom": -0.365, "structure_is_by_analogy": true}, {"formula": "NiZn", "space_group": "P4/mmm", "share_of_atoms": 0.04, "formation_energy_eV_per_atom": -0.254, "structure_is_from": "the Materials Project"}], "energy_above_that_mixture_meV_per_atom": 35}, "structure": {"cell": {"a": 4.232, "c": 9.983}, "sites": [["La", "2g", 0, 0.5, 0.2531], ["Ni", "1a", 0, 0, 0], ["Ni", "2g", 0, 0.5, 0.6239], ["Zn", "1b", 0.5, 0.5, 0], ["Ga", "1c", 0.5, 0.5, 0.5], ["Ga", "1d", 0, 0, 0.5], ["Ga", "2g", 0, 0.5, 0.8664]], "relaxed_in": "r²SCAN", "before_relaxation": {"source": "a calculated one from the Alexandria database", "space_group": "P-4m2", "cell": {"a": 4.232, "c": 10.197}, "sites": [["La", "2g", 0, 0.5, 0.2552], ["Ni", "1a", 0, 0, 0], ["Ni", "2g", 0, 0.5, 0.6265], ["Zn", "1b", 0.5, 0.5, 0], ["Ga", "1c", 0.5, 0.5, 0.5], ["Ga", "1d", 0, 0, 0.5], ["Ga", "2g", 0, 0.5, 0.8652]]}}, "notes_on_the_results": {"notes": ["The formation energy is relative to double hcp La, ferromagnetic fcc Ni, hcp Zn and α-Ga.", "No lower state came from starting with parallel or opposed spins."]}, "run_times": {"relaxation_and_ground_state": ["The learned potential PET-OMat, first guess at the structure, which DFT may not use (10 atoms): 9 s on 4 vCPUs (Intel Xeon).", "r²SCAN single point, 12 runs (10 atoms): from 12 s (256 k-points, light settings) to 62 s (196 k-points, spin-polarised, light settings) on 4 vCPUs, summing to 6.5 min.", "r²SCAN single point, 4 runs (20 atoms, spin-polarised, light settings): from 14 s (98 k-points) to 45 s (128 k-points) on 16 vCPUs (AMD EPYC), summing to 1.8 min.", "r²SCAN relaxation (10 atoms, 216 k-points, 5 steps): 27 s on 4 vCPUs (AMD EPYC).", "r²SCAN single point with band energies (10 atoms, 256 k-points, bands at 126 k-points): 8 s on 16 vCPUs (AMD EPYC).", "Together these used 58 vCPU-minutes."]}}